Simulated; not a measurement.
{"formula": "CuRh2O4", "space_group": "Fd-3m", "property": "Bader charges", "method": {"name": "r²SCAN+U (U = 3 eV on Cu), with Bader's analysis of the density", "program": "our DFT code", "known_error": "In our tests on over 100 crystals, our DFT code's and VASP's mean charges of an element differed by 0.01 e in the median, and by about 0.3 e at most, in perchlorates, where our DFT code's match a calculation with all the electrons."}, "notes": ["A Bader charge is not an oxidation state: in a salt it's usually smaller, and in an alloy it also counts how the atoms share the space.", "Our own script averages the atoms' charges, and gives any maximum of the density on a bond between two like atoms of a non-metal or metalloid to those atoms.", "Electrons between the atoms, as in an electride, count as an atom's unless the density has a maximum there.", "The remaining notes are on the crystal's structure and ground state.", "A measured crystal that otherwise matches it is reported with a distortion to a lower symmetry, which the calculated one lacks.", "A real form can lie above another if it is made at high pressure or temperature. DFT can also misrank two forms, as r²SCAN puts rutile above anatase, and hcp Co above bcc.", "r²SCAN+U can choose the wrong magnetic order, or give one to a crystal that really has none."], "caution": "The crystal's structure or ground state is in some doubt; see the notes after the results.", "structure": {"origin_choice": 2, "cell": {"a": 8.531}, "sites": [["Cu", "8a", 0.125, 0.125, 0.125], ["Rh", "16d", 0.5, 0.5, 0.5], ["O", "32e", 0.2626, 0.2626, 0.2626]], "relaxed_in": "r²SCAN+U (U = 3 eV on Cu)", "starting_structure": "a calculated one from the Materials Project"}, "values": {"mean_charges_e": {"Cu": 0.92, "Rh": 1.44, "O": -0.95}, "mean_basin_volumes_Å3": {"Cu": 12.8, "Rh": 11.4, "O": 10.5}}, "ground_state": {"method": "r²SCAN+U", "program": "our DFT code", "energy_above_hull_meV_per_atom": 36, "magnetic_order": "ferromagnetic", "kind_of_order_is_decided_in_this_method": false}, "notes_on_the_results": {"notes": ["The remaining notes are on the crystal's structure and ground state.", "Another structure of this formula, one built by analogy with a form of NaRh₂O₄, in space group Pnma, lies 25 meV per atom below the crystal.", "The magnetic order is undecided, since the lowest states are too close to rank with confidence.", "The Cu and Rh ions lie on a symmetry axis and, by a rough count from the net moment, may have their d level partly filled, and no run started from a Jahn–Teller distortion that alternates from ion to ion. So r²SCAN+U could have missed a gap that needs such a distortion, or an order of the orbitals or charges.", "The crystal comes out as a metal with its U, which suits insulators: a U favours moments, and an order of charges or orbitals that would open a gap can be missed."]}, "run_times": {"this_property": ["Our DFT code, r²SCAN+U single point with Bader charges (14 atoms, 8×8×8 k-mesh, spin-polarised): 27 s on 4 vCPUs (AMD EPYC)."]}}